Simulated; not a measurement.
{"formula": "TlAgCuBr3", "space_group": "P2_1/m", "property": "spin–orbit splittings at the band edges", "method": {"name": "r²SCAN with spin–orbit coupling", "program": "dft", "known_error": "In our tests on 11 semiconductors with no atom heavier than tellurium, r²SCAN's split-off energies were typically 5% under the measured ones (in Carrier and Wei, arXiv:cond-mat/0403409), while its gaps are usually too narrow, and its spin splittings have had only one test against measurement (Sakano et al., arXiv:1205.3005)."}, "notes": ["The bands, and so the gap, were made self-consistent with spin–orbit coupling, with no atom moved.", "The crystal has an inversion, which with time reversal keeps every level twofold, so no band's spins are split.", "Coordinates of k are in the reciprocal axes of the conventional cell.", "The remaining notes are on the crystal's structure and ground state.", "r²SCAN binds monovalent Cu in halides too weakly against divalent Cu and the metal, by 0.3 to 0.5 eV for each Cu atom in our tests against measurement. So it makes the real CuCl, CuBr and CuI unstable, and halides with less Cu too stable.", "r²SCAN+rVV10 puts Cu's and Ag's filled d levels too high, so such a compound's gap is typically 1 to 2 eV too narrow, and can close.", "With spin–orbit coupling a gap in r²SCAN+rVV10 is usually too narrow, so it needn't be nearer the real one than the gap without."], "values": {"r²SCAN_gap_without_the_coupling_eV": 2.11, "r²SCAN_gap_with_the_coupling_eV": 2.0, "valence_top_at": "zone-boundary point k = (0.5, 0, −0.5)", "conduction_bottom_at": "zone-boundary point k = (0.5, 0, −0.5)", "valence_spin_splitting_meV": 0, "valence_spin_splitting_coefficient_α_eV_Å": 0, "conduction_spin_splitting_meV": 0, "conduction_spin_splitting_coefficient_α_eV_Å": 0}, "structure": {"cell": {"a": 8.907, "b": 4.064, "c": 9.215, "beta": 104.71}, "sites": [["Tl", "2e", 0.1881, 0.25, 0.2283], ["Ag", "2e", 0.6439, 0.25, 0.1167], ["Cu", "2e", 0.0632, 0.25, 0.5805], ["Br", "2e", 0.1202, 0.25, 0.8584], ["Br", "2e", 0.5424, 0.25, 0.8065], ["Br", "2e", 0.7854, 0.25, 0.4649]], "relaxed_in": "r²SCAN+rVV10", "starting_structure": "a calculated one from the Alexandria database"}, "ground_state": {"method": "r²SCAN+rVV10", "program": "dft", "energy_above_hull_meV_per_atom": 29, "magnetic_order": "none"}, "notes_on_the_results": {"notes": ["Without the coupling, neither edge is a threefold level that lies clear of the other bands, so no split-off energy is given."]}, "run_times": {"this_property": ["r²SCAN single point, 2 runs (12 atoms): 16 s (30 k-points) and 37 s (120 k-points) on 4 vCPUs (Intel Xeon).", "r²SCAN single point with band energies (12 atoms, 30 k-points, bands at 85 k-points): 7 s on 16 vCPUs (AMD EPYC).", "r²SCAN single point with band energies (12 atoms, 30 k-points, bands at 33 k-points): 30 s on 4 vCPUs (Intel Xeon).", "r²SCAN+SOC single point with band energies (12 atoms, 30 k-points, with a search for the band edges over many further k-points): 20 s on 16 vCPUs (Intel Xeon).", "Together these used 13 vCPU-minutes."]}}